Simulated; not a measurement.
{"formula": "CH5O3P", "space_group": "P2_1/c", "property": "Bader charges", "method": {"name": "r²SCAN+rVV10, with Bader's analysis of the density", "program": "our DFT code", "known_error": "In our tests on over 100 crystals, our DFT code's and VASP's mean charges of an element differed by 0.01 e in the median, and by about 0.3 e at most, in perchlorates, where our DFT code's match a calculation with all the electrons."}, "notes": ["Sites are numbered by element in the order of the structure's list, and are given only where an element's atoms differ by 0.05 e or more.", "A Bader charge is not an oxidation state: in a salt it's usually smaller, and in an alloy it also counts how the atoms share the space.", "Our own script averages the atoms' charges, and gives any maximum of the density on a bond between two like atoms of a non-metal or metalloid to those atoms.", "The remaining notes are on the crystal's structure and ground state.", "In a crystal of molecules, the gap in r²SCAN+rVV10 was typically 35 to 45% narrower than by G₀W₀ in our tests."], "caution": "The crystal's structure or ground state is in some doubt; see the notes after the results.", "structure": {"cell": {"a": 14.273, "b": 5.398, "c": 10.219, "beta": 110.05}, "sites": [["C", "4e", 0.2018, 0.1928, 0.4923], ["C", "4e", 0.2951, 0.7106, 0.2976], ["H", "4e", 0.0549, 0.508, 0.1844], ["H", "4e", 0.0606, 0.6795, 0.5064], ["H", "4e", 0.1947, 0.0003, 0.4585], ["H", "4e", 0.2068, 0.1998, 0.6011], ["H", "4e", 0.2682, 0.2758, 0.481], ["H", "4e", 0.2289, 0.6996, 0.7261], ["H", "4e", 0.2914, 0.7067, 0.4024], ["H", "4e", 0.3001, 0.5208, 0.2646], ["H", "4e", 0.4415, 0.1863, 0.45], ["H", "4e", 0.4451, 0.0177, 0.1327], ["P", "4e", 0.0935, 0.1406, 0.8951], ["P", "4e", 0.4046, 0.628, 0.8045], ["O", "4e", 0.0002, 0.7604, 0.5973], ["O", "4e", 0.0966, 0.1286, 0.7442], ["O", "4e", 0.105, 0.6309, 0.4515], ["O", "4e", 0.3968, 0.1443, 0.3516], ["O", "4e", 0.4005, 0.6141, 0.6501], ["O", "4e", 0.5029, 0.2551, 0.6]], "relaxed_in": "r²SCAN+rVV10", "starting_structure": "a calculated one from the Materials Project"}, "values": {"mean_charges_e": {"C": -0.79, "H": 0.32, "P": 3.68, "O": -1.49}, "charges_of_unlike_sites_e": {"H1": 0.67, "H2": 0.68, "H3": 0.09, "H4": 0.08, "H5": 0.08, "H6": 0.07, "H7": 0.08, "H8": 0.09, "H9": 0.68, "H10": 0.67, "O1": -1.52, "O2": -1.48, "O3": -1.48, "O4": -1.48, "O5": -1.47, "O6": -1.53}, "mean_basin_volumes_Å3": {"C": 13.0, "H": 4.3, "P": 3.5, "O": 17.9}}, "ground_state": {"method": "r²SCAN+rVV10", "program": "our DFT code", "energy_above_hull_meV_per_atom": 0, "magnetic_order": "none"}, "notes_on_the_results": {"notes": ["The remaining notes are on the crystal's structure and ground state.", "The crystal's relaxation moved far from the starting structure."]}, "run_times": {"this_property": ["Our DFT code, r²SCAN+rVV10 single point with Bader charges (80 atoms, 60 k-points): 59 s on 16 vCPUs (Intel Xeon)."]}}